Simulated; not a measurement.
{"formula": "YbS", "space_group": "Fm-3m", "property": "the optical frequencies, with the atoms that move in each", "method": {"name": "lattice dynamics at Γ, starting from the crystal as relaxed in revPBE", "program": "our DFT code", "run_in": "revPBE", "as_run": ["Our DFT code calculated the vibrations at Γ by perturbation theory in revPBE, for the relaxed crystal."], "in_general": "The harmonic frequencies at the zone centre of the primitive cell are calculated in the ground state's own method and magnetic order, for a metal or an insulator. They leave out the longitudinal shift, anharmonicity and the rest of the zone, so they can't show that a crystal is stable. Against 15 or more crystals' measurements, r²SCAN's and HSE06's highest frequency was typically 2 or 3% off, more if soft. Our DFT code gives the force constants, or VASP the forces on displaced atoms, from which our own scripts take them. The scripts impose the crystal's symmetry and the acoustic sum rule, and find the modes."}, "notes": ["Our DFT code calculated the vibrations at Γ by perturbation theory in revPBE, for the relaxed crystal."], "structure": {"cell": {"a": 5.648}, "sites": [["Yb", "4a", 0, 0, 0], ["S", "4b", 0.5, 0.5, 0.5]], "relaxed_in": "revPBE", "starting_structure": "a measured one from the Crystallography Open Database"}, "values": {"lowest_optical_vibration_at_Γ_in_cm⁻¹": 200, "highest_vibration_at_Γ_without_the_longitudinal_shift_in_cm⁻¹": 200}, "notes_on_the_results": {"notes": ["Optical vibrations at Γ in cm⁻¹: 200 (×3). Its kinetic energy is 84% S and 16% Yb.", "Each element's frequency in cm⁻¹, if one of its atoms moved in every primitive cell, all in step, with the other atoms held, as a root mean square over sites and directions: Yb 79 and S 184. That leaves out the forces between an atom and its own copies, the nearest 4.0 Å away, so an atom that moved alone could be far faster. The root mean square of all the frequencies at Γ, with the three acoustic ones as zero, is 142 cm⁻¹."]}, "run_times": {"this_calculation": ["Our DFT code, revPBE DFPT Γ-point phonons with their ground state (2 atoms, 17×17×17 k-mesh): 24 s on 4 vCPUs (Intel Xeon)."]}}